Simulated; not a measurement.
{"material": "amorphous C₄₃H₂₆B₂₃Si₈ at 2.093 g/cm³", "nominal_atomic_percent": {"B": 23.0, "C": 43.0, "H": 26.0, "Si": 8.0}, "how_its_cells_were_made": "Learned potentials (NEPs) cooled 6 melts of about 122 atoms (starting temperature 3500 to 4000 K) at 7.9 to 30 K/ps, at the stated density. Of several coolings of each, the amorphous one of lowest energy was annealed by the learned potential PET-MAD. The amorphous ones were 6 from the NEP fitted to PBEsol. VASP, in r²SCAN+rVV10 without spin, then relaxed each glass's atoms at 0 K. Springs hindered gas molecules from forming while it was hot. The density is an input. So fast a quench leaves far more dangling bonds than a real film has, and the composition may really crystallise or unmix.", "cell": "Number 6 of 6. One cell's values scatter about the glass's.", "atoms_in_the_cell": {"B": 28, "C": 53, "H": 32, "Si": 10}, "structure": {"method": "A learned potential's quench, last relaxed in r²SCAN+rVV10 by our DFT code.", "cubic_cell_side_angstrom": 9.979, "positions_angstrom": {"B": [[7.03, 8.18, 0.08], [3.08, 1.75, 0.81], [9.18, 3.43, 3.12], [5.12, 0.87, 2.11], [1.36, 9.12, 3.71], [2.62, 1.06, 3.14], [7.19, 2.14, 6.87], [7.35, 5.39, 4.22], [6.76, 9.44, 3.36], [0.98, 3.69, 9.72], [6.84, 7.64, 5.33], [9.45, 8.92, 9.76], [5.48, 9.2, 9.5], [3.5, 9.14, 1.77], [0.79, 5.43, 5.63], [8.95, 3.84, 5.37], [1.09, 1.4, 8.21], [9.9, 0.56, 2.75], [9.92, 5.7, 3.39], [1.89, 9.92, 9.07], [5.06, 6.24, 5.77], [0.72, 6.33, 8.98], [6.25, 0.25, 5.8], [4.92, 0.73, 7.76], [9.06, 7.65, 8.62], [0.14, 1.05, 0.62], [4.66, 8.6, 6.23], [2.22, 5.55, 1.27]], "C": [[7.67, 0.3, 1.19], [8.09, 9.19, 0.4], [0.03, 4.9, 9.33], [0.8, 2.14, 9.56], [3.88, 3.98, 2.28], [7.7, 7.07, 3.01], [4.43, 8.38, 0.74], [6.24, 8.71, 6.3], [7.92, 1.89, 8.25], [3.19, 2.78, 4.81], [6.26, 9.75, 1.89], [6.7, 6.07, 2.86], [0.03, 6.95, 7.53], [8.22, 2.51, 2.29], [5.84, 8.58, 1.01], [6.65, 6.06, 5.51], [4.32, 5.6, 7.03], [8.98, 6.81, 2.4], [5.38, 0.79, 9.28], [1.25, 1.44, 6.62], [7.57, 7.2, 8.88], [2.45, 8.5, 2.73], [4.27, 7.45, 5.1], [7.9, 2.81, 5.65], [6.65, 0.53, 4.37], [3.1, 3.84, 3.64], [3.82, 9.61, 7.21], [3.55, 0.71, 1.88], [3.16, 3.26, 1.13], [1.66, 3.99, 3.24], [0.98, 6.4, 4.61], [8.9, 8.68, 4.53], [4.71, 6.54, 8.23], [4.72, 4.16, 7.33], [7.33, 3.08, 1.11], [0.71, 2.91, 3.35], [0.36, 4.16, 6.18], [9.8, 8.96, 3.29], [8.81, 1.15, 1.78], [7.54, 8.14, 3.97], [9.81, 7.95, 2.31], [3.74, 5.46, 1.87], [1.62, 8.89, 5.23], [2.33, 1.48, 9.38], [1.09, 1.51, 3.14], [2.8, 8.91, 8.22], [1.87, 6.74, 0.08], [2.21, 4.09, 0.59], [1.2, 5.13, 2.57], [5.71, 1.49, 6.64], [3.34, 1.25, 4.51], [0.83, 9.63, 0.28], [8.74, 4.67, 4.02]], "H": [[7.91, 3.82, 0.56], [4.14, 3.75, 8.17], [0.32, 3.96, 7.25], [9.64, 5.04, 0.39], [9.35, 6.13, 7.22], [8.68, 9.62, 5.04], [9.19, 8.97, 8.44], [7.45, 6.11, 8.93], [2.94, 2.09, 8.69], [5.56, 3.59, 4.78], [5.76, 4.16, 7.69], [8.79, 2.54, 8.37], [8.35, 0.89, 8.04], [4.91, 3.67, 2.45], [3.36, 4.78, 4.16], [4.46, 5.67, 1.08], [4.55, 1.08, 9.91], [4.82, 7.82, 4.23], [3.98, 6.13, 2.7], [3.23, 5.65, 6.87], [2.11, 8.29, 7.63], [5.25, 5.9, 8.94], [0.32, 0.95, 6.3], [5.51, 1.96, 2.37], [9.13, 4.65, 8.74], [8.9, 6.24, 1.48], [6.81, 5.46, 1.97], [7.06, 5.67, 6.45], [4.4, 0.98, 4.42], [0.78, 0.19, 8.28], [5.69, 6.39, 3.05], [6.42, 3.57, 1.44]], "Si": [[6.06, 7.93, 8.05], [1.44, 2.83, 5.47], [1.3, 8.12, 1.18], [2.58, 0.28, 5.95], [3.48, 7.52, 9.33], [7.33, 2.12, 4.07], [0.22, 7.8, 5.76], [6.98, 1.61, 9.85], [4.77, 2.96, 5.88], [2.54, 7.5, 4.38]]}}, "density": {"method": "It's an input.", "g_per_cm3": 2.09}, "pressure": {"method": "The static pressure at that density, in r²SCAN+rVV10 by our DFT code.", "known_error": "It was within 1.5 GPa of VASP's in 19 films. It depends on the quench, and isn't a prediction of a deposited film's stress.", "gpa": -0.2}, "thermal_conductivity": {"method": "Calculated by the harmonic theory of Allen and Feldman, in r²SCAN+rVV10 without spin, by our plane-wave PAW DFT code. That relaxed the cell's atoms again at its volume, to 0.003 eV/Å, and found its force constants by perturbation theory, at 500 eV and the k-point (¼, ¼, ¼). They were interpolated to 4×4×4 wavevectors, with the long-ranged forces of the Born charges. A mode's diffusivity sums its couplings to the others by the heat flux, and we gave that sum's delta function a Gaussian's standard deviation of 2.1 meV, which is four spacings of the lower half of the modes. The modes have Bose–Einstein statistics, and the structure is frozen at every temperature. Anharmonicity, the long free paths of sound waves, any electrons' heat and a film's interfaces are left out.", "known_error": "It failed its check, and can read far too low. For 17 films of silicon nitride, silicon and carbon at room temperature, it gave a median 0.7 of the measured value, and 0.4 to 1.0 for eight in ten. It told them apart no better than one constant does. Hydrogenated silicon came out at a third of the measured value, and a bulk diamond-like carbon at under a tenth. Three carbon films read 0.8 to 1.5 at room temperature, and 0.4 to 0.9 at 100 K.", "cautions": ["Some of these results are doubtful; see the notes after them."], "at_300_k_w_per_m_k": 1.05, "along_x_y_and_z_at_300_k_w_per_m_k": [0.995, 1.06, 1.09], "by_temperature_w_per_m_k": {"100 K": 0.373, "150 K": 0.599, "200 K": 0.785, "250 K": 0.932, "300 K": 1.05, "400 K": 1.21, "500 K": 1.3, "600 K": 1.37}, "notes_on_the_results": {"cautions": ["In this cell, halving or doubling the Gaussian changes the value at 100 K by 21%."]}}, "dielectric_response": {"method": "Perturbation theory in r²SCAN+rVV10 by our DFT code, on a shifted 2×2×2 mesh, with the ions' part from the harmonic modes at Γ. One soft mode can dominate that part in a cell.", "known_error": "These weren't checked against measurements, and defect levels in a quenched cell's gap can inflate them. In 16 cells the electronic constant was a median 7% above that of a method in VASP, and the static one 11%.", "electronic_dielectric_constant": 7.45, "static_dielectric_constant": 11.1, "mean_born_charges_e": {"B": 1.36, "C": -1.18, "H": -0.05, "Si": 2.59}}, "run_times": ["r²SCAN+rVV10 relaxation, perturbation theory with a field and Allen–Feldman sums in our DFT code (123 atoms): 610 s on 16 vCPUs (AMD EPYC)."]}